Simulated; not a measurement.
{"formula": "Ca5NbN4F2", "space_group": "Amm2", "property": "orbital make-up of the electronic states", "method": {"name": "r²SCAN, with Löwdin's projections of the states", "program": "our DFT code", "known_error": "In our tests on 61 crystals, our DFT code and VASP agreed within 0.05 eV on a centre and 1 point on a share nine times in ten, but another choice of orbitals often changes a share by 10 to 60% of itself, and typically moves a centre by 0.1 eV, or by 0.3 for an early metal's d and 0.7 for a metal's p."}, "notes": ["Our DFT code projects the states on free atoms' orbitals, made orthogonal by Löwdin's method, and our own script averages over energy, so counts and shares are approximate.", "A shell's centre is the mean energy of the middle 80% of its filled states, over all its element's atoms, and its marks are the means around their 10% and 90% points. Its count includes its share of the bonds, so a formally empty shell has one too.", "What a shell has below the lowest energy that is counted, as in the 2s bands of N, O and F, is left out, so its count can be short.", "Energies are from the valence-band top, and states are counted down to −12 eV. A shell may have gaps between its marks, so its centre is a mean and needn't be a level. Weight in a distant band can pull a mark far out, and the centre too.", "The shares of the highest filled and the lowest empty state are means over any states that are degenerate with them. Those within 0.3 eV can differ, since a flatter band nearby can outweigh that state.", "The empty d shell of Ca is projected on for the shares, and not for the counts.", "The d shell of Ca is wide enough to take in part of the neighbours' states, so its weight in the filled states can be too high.", "The remaining notes are on the crystal's structure and ground state.", "r²SCAN can choose the wrong magnetic order, or give one to a crystal that really has none."], "caution": "Some of these results are doubtful; see the notes after them.", "values": {"filled_shells": {"Nb 4d": {"electrons_per_atom": 3.1, "centre_eV": -4.35, "lower_mark_eV": -4.7, "upper_mark_eV": -3.6}, "N 2p": {"electrons_per_atom": 4.5, "centre_eV": -3.31, "lower_mark_eV": -4.5, "upper_mark_eV": -2.3}, "F 2p": {"electrons_per_atom": 5.8, "centre_eV": -7.95, "lower_mark_eV": -8.3, "upper_mark_eV": -7.4}}, "shares_within_0.3_eV_of_the_valence_band_top_percent": {"Ca 3d": 42, "N 2p": 11, "Nb 4d": 3, "F 2p": 2, "the rest": 42}, "shares_within_0.3_eV_of_the_conduction_band_bottom_percent": {"Ca 3d": 43, "N 2p": 8, "Nb 4d": 7, "F 2p": 1, "the rest": 40}, "shares_of_the_highest_filled_state_percent": {"Ca 3d": 36, "N 2p": 14, "F 2p": 2, "the rest": 48}, "shares_of_the_lowest_empty_state_percent": {"Ca 3d": 54, "Nb 4d": 9, "N 2p": 7, "F 2p": 2, "the rest": 28}}, "structure": {"cell": {"a": 6.941, "b": 9.635, "c": 5.79}, "sites": [["Ca", "2a", 0, 0, 0], ["Ca", "8f", 0.2705, 0.1763, 0.4987], ["Nb", "2b", 0.5, 0, 0.0091], ["N", "4c", 0.2756, 0, 0.2111], ["N", "4e", 0.5, 0.1673, 0.8123], ["F", "4d", 0, 0.2225, 0.8185]], "relaxed_in": "r²SCAN", "starting_structure": "a calculated one from the Alexandria database"}, "ground_state": {"method": "r²SCAN", "program": "our DFT code", "energy_above_hull_meV_per_atom": 83, "magnetic_order": "antiferromagnetic"}, "notes_on_the_results": {"notes": ["The rest of the states lies in shells that aren't named, such as most elements' outer s, or in no orbital, as between the atoms. At the valence-band top and conduction-band bottom it is so large that the named shells are a poor description. Most metals' empty p shells aren't projected on, so their neighbours' counts and shares take in part of that weight.", "The remaining notes are on the crystal's structure and ground state.", "Each spin is spread over several atoms or lies between them. The spin density's absolute value adds up to 0.94 μB per formula unit, and the moments within atomic spheres, without their signs, to 0.19. The state that counts as parallel spins has a net moment of 1.00 μB per formula unit."]}, "run_times": {"this_property": ["Our DFT code, r²SCAN single point with density of states, 2 runs (24 atoms, 75 k-points, 480-point k-mesh for the density of states, spin-polarised): 3.9 to 7.7 min each on 16 vCPUs (Intel Xeon).", "Of these, the runs added for the analysis of the shells (methods run: r²SCAN) used 63 vCPU-minutes.", "Of these, the runs added for the analysis of the band edges (methods run: r²SCAN) used 2.0 vCPU-hours.", "A calculation may also rest on runs that weren't added for it."]}}